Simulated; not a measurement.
{"formula": "KLiSeO3·2H2O", "space_group": "P1", "property": "band gap", "method": {"name": "HSE06, without phonons or spin–orbit coupling, but for the values that name the coupling", "program": "dft"}, "notes": ["HSE06's band edges were sought on its k-mesh, at points where the ground state's bands lie at or near their edges, and where its own levels pointed to a narrower gap. So a place that symmetry doesn't fix is usually taken from those bands, and is only rough.", "Coordinates of k are in the reciprocal axes of the conventional cell."], "structure": {"cell": {"a": 4.567, "b": 5.741, "c": 6.188, "alpha": 68.04, "beta": 75.42, "gamma": 87.83}, "sites": [["K", "1a", 0, 0, 0], ["Li", "1a", 0.3081, 0.2144, 0.4127], ["H", "1a", 0.3908, 0.4469, -0.001], ["H", "1a", 0.6971, 0.2565, 0.6146], ["H", "1a", 0.7358, 0.4513, 0.0047], ["H", "1a", 0.7281, 0.004, 0.5885], ["Se", "1a", 0.2302, 0.6504, 0.5754], ["O", "1a", 0.0413, 0.4329, 0.5294], ["O", "1a", 0.0635, 0.922, 0.454], ["O", "1a", 0.0977, 0.5788, 0.8779], ["O", "1a", 0.5399, 0.3514, 0.0843], ["O", "1a", 0.5701, 0.1072, 0.6443]], "relaxed_in": "r²SCAN", "starting_structure": "a calculated one from the Alexandria database"}, "values": {"band_gap_eV": 6.08, "gap_type": "indirect", "valence_top_at": "zone-boundary point k = (0.5, 0, 0.5)", "conduction_bottom_at": "zone-boundary point k = (0, 0.5, 0.5)", "least_direct_gap_eV": 6.44, "least_direct_gap_at": "near k = (0.43, 0.02, 0.6)", "band_gap_with_spin_orbit_eV": 6.08}, "ground_state": {"method": "r²SCAN", "program": "dft", "energy_above_hull_meV_per_atom": 7, "band_gap_eV": 5.1, "magnetic_order": "none"}, "notes_on_the_results": {"notes": ["Spin–orbit coupling doesn't change the gap in r²SCAN on this structure, and so is taken not to change HSE06's."], "on_the_method": {"known_error": "In our tests on 19 crystals other than halides to which it gave over 6 eV, HSE06 missed the measured gap, mostly an edge of absorption, by 0.65 eV on average, and was usually too narrow."}}, "run_times": {"this_property": ["HSE06 single point with band energies (12 atoms, 36 k-points, bands at 8 k-points): 7 s on 16 vCPUs (AMD EPYC).", "r²SCAN+SOC single point with band energies (12 atoms, 80 k-points, with a search for the band edges over many further k-points): 30 s on 16 vCPUs (Intel Xeon).", "Together these used 9.9 vCPU-minutes.", "Of these, the runs added for a study of the band edges with spin–orbit coupling (methods run: r²SCAN+SOC) used 8.0 vCPU-minutes.", "A calculation may also rest on runs that weren't added for it."]}}